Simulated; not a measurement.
{"formula": "BaGaSbF", "space_group": "P4/nmm", "property": "plasma frequency and Fermi velocity", "method": {"name": "r²SCAN+rVV10", "program": "The DFT code and BoltzTraP2 26.3.1", "known_error": "In our tests on 28 metals, its plasma frequencies missed the measured ones by 13% in the median and were mostly too high, most of all in the magnets Fe and FeSn, at 1.7 and 2.6 times the measured."}, "notes": ["BoltzTraP2 interpolated the bands from 115 irreducible k-points. The sums over the Fermi surface are at 300 K, without spin–orbit coupling. The plasma frequency is Drude's, unscreened. All electrons are taken to have one mean free path λ, which isn't calculated. Correlations that make electrons heavier are left out."], "structure": {"origin_choice": 2, "cell": {"a": 4.839, "c": 8.3}, "sites": [["Ba", "2c", 0.25, 0.25, 0.3567], ["Ga", "2a", 0.75, 0.25, 0], ["Sb", "2c", 0.25, 0.25, 0.8366], ["F", "2b", 0.75, 0.25, 0.5]], "relaxed_in": "r²SCAN+rVV10", "starting_structure": "a calculated one from the Alexandria database"}, "values": {"plasma_frequency_eV": 4.4, "rms_fermi_velocity_1e5_m_per_s": 10.5, "resistivity_times_mean_free_path_1e-16_ohm_m2": 28.6, "lowest_plasma_frequency_eV": 1.16, "highest_plasma_frequency_eV": 5.33, "resistivity_times_mean_free_path_along_best_axis_1e-16_ohm_m2": 20.1, "resistivity_times_mean_free_path_along_worst_axis_1e-16_ohm_m2": 186}, "ground_state": {"method": "r²SCAN+rVV10", "program": "dft", "energy_above_hull_meV_per_atom": 59, "magnetic_order": "none"}, "notes_on_the_results": {"notes": ["The plasma frequency is 5.33 eV in the ab plane and 1.16 along c, with a root mean square of 4.40. On their own k-mesh, these sums have 0.16 states per eV and atom at the Fermi level.", "The resistivity times λ is 20.1 × 10⁻¹⁶ Ω m² in the ab plane and 186 along c, with a harmonic mean of 28.6."]}, "run_times": {"this_property": ["r²SCAN+rVV10 single point with band energies (8 atoms, 216 k-points, bands at 50 k-points): 19 s on 4 vCPUs (Intel Xeon).", "r²SCAN+rVV10 single point with band energies, 2 runs (8 atoms, 216 k-points): 7 s (bands at 115 k-points) and 10 s (bands at 320 k-points) on 16 vCPUs (AMD EPYC).", "BoltzTraP2, band interpolation and Boltzmann transport, 2 runs (8 atoms, 3 bands): 6 s (50 irreducible k-points) and 7 s (115 irreducible k-points) on 4 vCPUs (AMD EPYC).", "Together these used 6.7 vCPU-minutes."]}}